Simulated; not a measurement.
{"formula": "PrV2Al20", "space_group": "Fd-3m", "property": "surface energy and work function", "of": {"face": "(1 0 0)", "terminations": ["4 Al, with Al at 0.66 Å beneath it as cut", "2 Al, with PrAl4 at 0.70 Å beneath it as cut"]}, "method": {"name": "r²SCAN on a slab", "program": "our DFT code", "known_error": "In our r²SCAN tests, work functions were 0.2 eV too low on average and up to 0.7 (37 faces of 16 crystals), and five elements' mean surface energies within 21% of measurement; compounds' are untested."}, "notes": ["The surface stress is rough: in our test on one face of a metal, it went from 0.8 to 1.9 N/m with the mesh and the thickness.", "The slab's two sides differ, so its energy and stress are their means, and any pair of numbers is in the order of the terminations.", "The slab is bare and stoichiometric. A learned potential (PET-OMat) chose its cut and starting positions, from which r²SCAN relaxed it, with its middle held. A reconstruction may have been missed, and no other thickness was tried.", "The remaining notes are on the crystal's structure and ground state.", "Pr is calculated as trivalent, with its 4f electrons held in the core, so their moment and levels are left out. Its PAW file is pslibrary's, regenerated with an added f projector that was set by agreement with VASP."], "structure": {"origin_choice": 2, "cell": {"a": 14.465}, "sites": [["Pr", "8a", 0.125, 0.125, 0.125], ["V", "16d", 0.5, 0.5, 0.5], ["Al", "16c", 0, 0, 0], ["Al", "48f", 0.4872, 0.125, 0.125], ["Al", "96g", 0.0584, 0.0584, 0.3269]], "relaxed_in": "r²SCAN", "starting_structure": "a calculated one from the Materials Project", "slab": {"atoms": 92, "thickness_A": 14.5, "surface_cell": {"a": 10.23, "b": 10.23, "gamma": 90.0}}}, "values": {"mean_surface_energy_J_per_m2": 1.17, "work_function_eV": [4.34, 4.11], "mean_tensile_surface_stress_averaged_over_directions_N_per_m": 2.5, "outer_atoms_move_out_from_slab_middle_A": [{"Al": -0.03}, {"Al": 0.06}]}, "ground_state": {"method": "r²SCAN", "program": "our DFT code", "energy_above_hull_meV_per_atom": 0, "magnetic_order_without_4f_moments": "none"}, "notes_on_the_results": {"notes": ["The cut breaks 36.3 Al–Al (2.69 to 3.10 Å), 9.6 Pr–Al (3.13 to 3.22 Å) and 5.7 V–Al (2.56 to 2.78 Å) bonds per nm², for the two new faces together.", "Another cut of this face gives 1.21 J/m², as the mean of its two sides."]}, "run_times": {"this_property": ["The learned potential PET-OMat, first guess at the structure, which DFT may not use (46 atoms): 11 s on 4 vCPUs (AMD EPYC).", "The learned potential PET-OMat, screening and relaxations of candidate slabs, 4 runs: from 74 s (at most 112 atoms, 1 face) to 5.0 min (at most 200 atoms, 4 faces) on 16 vCPUs (AMD EPYC), summing to 9.8 min.", "Our DFT code, r²SCAN relaxation in a fixed cell, 5 runs (92 atoms, cell with vacuum): from 56 s (16 k-points, 6 steps) to 1.8 min (16 k-points, 5 steps) on 16 vCPUs (AMD EPYC), summing to 7.0 min.", "Our DFT code, r²SCAN single point, 8 runs: from 51 s (92 atoms, 36 k-points, cell with vacuum) to 1.9 min (92 atoms, 24 k-points, cell with vacuum) on 16 vCPUs (AMD EPYC), summing to 11 min.", "Together these used 7.3 vCPU-hours.", "These runs were for 5 cuts of its faces together."]}}